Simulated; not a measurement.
{"title": "A matched pair for the selective deposition of Mo: Mo(CO)₆, with no inhibitor, on H-terminated SiGe and on SiO₂", "precursor": "Mo(CO)₆ [hexacarbonylmolybdenum]", "co-reactant": "H₂ [hydrogen]", "series": ["Selective deposition: Mo(CO)₆ [hexacarbonylmolybdenum], with no inhibitor, on two surfaces. The first is each member in turn, and the second is amorphous SiO₂ with 4.1 OH per nm²", "Selective deposition: each precursor, with no inhibitor, on two surfaces. The first is Si₀.₅Ge₀.₅(100)-(2×1), with one H on each dimer atom, and the second is amorphous SiO₂ with 4.1 OH per nm²"], "method": "Plane-wave PAW DFT, on periodic slabs. Learned potentials quenched any glass and proposed the poses and paths, and r²SCAN+rVV10 refined the lowest, so it gives the structures, bond lengths and charges. The other functionals' energies are single points on those structures, with hybrids only where the slab has a gap. A lower pose or path may exist, and only a few sorts of first reaction were searched.", "known_errors": "Such calculations failed our test of whether they predict a measured selectivity. A kinetic rule, which we fixed beforehand, turned their energies into a call of growth on one surface, on the other, or with no selectivity. It was right for 22 of 50 published cases (44%), where always saying “no selectivity” is right for 25. Of the 25 selective cases it got 6 and had 3 backwards, and it called 9 of the other 25 selective. Where all the functionals agreed it was right for 19 of 38. On 24 further cases it got 11, as does that same guess. This tests the slabs, the energies and that rule together, and says nothing of any one energy's accuracy. The simpler comparisons of rates that are given here weren't tested themselves, and neither they nor the methods' agreement should be read as a forecast of whether or where a film grows. Each surface is one small, ideal patch, which is taken to stay as it is. A rate is that of the most reactive site that was found, however scarce, so a face with few such sites can seem as reactive as one with many. Steps, grain boundaries, dirt, later reactions, the precursor's decomposition in the gas and the growth of nuclei are left out, so a ratio of first steps' rates isn't a film's selectivity. This method's transition states missed our check against measurements: r²SCAN+rVV10 put 18 of 19, mostly of small molecules on silicon and metals, lower against the gas than experiments do, and was off by 0.38 eV on average (76% of their mean size, or 3.7 decades in a rate at 250 °C), and rev-vdW-DF2 by 0.30 eV (59%). A second check judged r²SCAN+rVV10's mean errors by pass marks that we fixed beforehand. Its measurements are mostly of small molecules, and its desorptions mostly of weakly bound ones, near 200 K. The 55 free-energy barriers to desorption from metals were 22% off, mostly too high, which passes, but is no better than guessing one value for all (rev-vdW-DF2 was 30% off, mostly too low, and misses). Without Au and Ag r²SCAN+rVV10's error is 32%, which would miss. The 31 on bare oxides and graphite were 18% off, which passes (rev-vdW-DF2 was 29% off, and misses). The 20 prefactors of desorption were 1.5 decades off, mostly too high, which only just passes, but is no better than guessing one value for all. The 16 free-energy barriers to a first reaction on metals were 26% off, mostly too low, which misses (rev-vdW-DF2 was 26% off, mostly too low, and misses). The 14 free-energy barriers to a layer's decomposition on metals were 51% off, mostly too high, which misses, and is no better than guessing one value for all (rev-vdW-DF2 was 50% off, and misses). The worst was four times too high, in a perfect layer that left its fragments no free site, and 3 more layers gave no value. The 10 chances that a precursor reacts at a collision were 4.2 decades off, too high in 8, which misses, and is no better than guessing one value for all (rev-vdW-DF2 was 4.0 decades off, too high in 8, and misses). About half of those references are our estimates from the dose that saturates a face, whereas the calculation is for its best site. The 12 chances that H₂ or CH₄ reacts at a collision with a metal were 1.6 decades off, too high in 12, which passes (rev-vdW-DF2 was 1.0 decades off, too high in 10, and passes). The 43 full layers' densities were 27% off, which misses. On metals the outcome was right for 42 of 43 molecules that react on heating, and 18 of 27 that leave whole, which misses. Another 5 of its slowest cases hadn't ended. No rate was checked for a precursor of Mo, Ru or Hf, on a native oxide, or for any precursor on a layer. Our H-terminated SiGe(100) is taken to keep all its H, but a dimer's loss of H₂ costs only 1.7 eV on average in r²SCAN+rVV10. So a hot face has some bare dimers, whose reactions are left out, and can outweigh those that are given. The SiO₂ slab isn't in its lowest form. The values here count from the slab as it was prepared, unless they say otherwise.", "definitions": "Energies are electronic ones, in eV, with no zero-point term. A binding energy, a top and a reaction energy count from the surface and the molecule apart, and are negative where they lie lower. A reaction's top is its highest saddle, or what stands in for one, and its products may lie higher still. Its barrier is that top above the whole molecule's bound state, as it's given. No barrier was searched between that state and the gas or a path's start, so the desorption barrier is taken as the binding's size. A reaction's values are those of the site where its path was followed, and its product may lie lower at another. A table of the fastest reaction's rates takes each method's own fastest at each temperature. A star marks what is bound to the surface, and ·H a molecule or ligand that has taken up a hydrogen.", "rates": {"about": "Rates are by transition-state theory, from each named method's energies on r²SCAN+rVV10's structures, with a value for each temperature. The spread is the range of the methods' logarithms. rev-vdW-DF2 and optB88-vdW are close kin, so their agreement shows little. Gases are ideal, with their translation, rigid rotation, symmetry number and spin. Calculated vibrations are r²SCAN+rVV10's harmonic ones, of the whole molecule and of the surface's light atoms that it engages. A small imaginary one counts as real, and any under 50 cm⁻¹ is raised to that. Every site is taken to cover 0.2 nm², to match the calculated one, to ignore its neighbours and to trap each molecule that strikes it while it's empty. Desorption follows from that by detailed balance. “At once” marks a constant over kT/h, about 10¹³ s⁻¹, where this theory fails and no spread is given. A reaction's rate is how fast an unreacted site is converted for good, if that were its only reaction. A product can fall back until its by-product leaves, or until a further step uses it up, which is assumed to take a second. Only the time that a site spends unreacted is counted, so a rate can exceed that step's. The rate includes the wait for a molecule, so it can't exceed the collisions, and methods that all reach that limit may still differ on the barrier. Tunnelling, other conformers and a weakly bound molecule's free gliding are left out, so the spread isn't the whole error. These are single steps on an ideal face, and not rates of growth.", "celsius": [150, 250, 350], "pressures_Pa": {"precursor": 10, "co-reactant": 100}}, "surfaces": {"H-terminated SiGe": {"is": "Si₀.₅Ge₀.₅(100)-(2×1), with one H on each dimer atom", "note": "The alloy is one random arrangement, with each layer half Ge and every dimer Si–Ge, whereas Ge gathers at a real face.", "slab's_band_edges_from_the_vacuum_eV": {"r²SCAN+rVV10": {"highest_filled": -5.06, "lowest_empty": -3.38}, "HSE06-D3(BJ)": {"highest_filled": -5.27, "lowest_empty": -3.2}}}, "SiO₂": {"is": "amorphous SiO₂ with 4.1 OH per nm²", "note": "This is one patch of 1.5 nm² of one glass, whose sites differ from each other and from other patches'. It has strained small rings, and hollows about 5 Å deep.", "slab's_band_edges_from_the_vacuum_eV": {"r²SCAN+rVV10": {"highest_filled": -8.15, "lowest_empty": -1.93}, "HSE06-D3(BJ)": {"highest_filled": -9.09, "lowest_empty": -1.75}}}}, "precursor_on_the_clean_surfaces": {"H-terminated SiGe": {"cell": "1.22 nm², 80 atoms before the gas, 2×2 k-points and 540 eV", "whole_molecule": {"held_by": "no bond or hydrogen bond, going by distances", "shortest_distances_Å": {"its C to the face's H": 2.78}, "binding_energy_eV": {"r²SCAN+rVV10": -0.43, "rev-vdW-DF2": -0.36, "optB88-vdW": -0.54, "HSE06-D3(BJ)": -0.57, "ωB97M-V": -0.52, "spread": "0.21 eV (49%)"}, "vibrations": "calculated", "desorption": {"log10_rate_constant_per_second": {"r²SCAN+rVV10": [12.8, "at once", "at once"], "rev-vdW-DF2": ["at once", "at once", "at once"], "optB88-vdW": [11.5, 12.5, "at once"], "HSE06-D3(BJ)": [11.1, 12.2, 12.9], "ωB97M-V": [11.7, 12.7, "at once"]}}}, "fastest_reaction_by_r²SCAN+rVV10_at_250_C": {"equation": "Mo(CO)₆ → Mo(CO)₅* + CO", "sort": "loss of its CO to the gas", "lengths_at_its_top_Å": {"Mo–C, parting": 2.99}, "barrier_eV": {"r²SCAN+rVV10": 1.38, "rev-vdW-DF2": 1.36, "optB88-vdW": 1.32, "HSE06-D3(BJ)": 1.34, "ωB97M-V": 1.36, "spread": "0.06 eV (4%)"}, "top_eV": {"r²SCAN+rVV10": 0.95, "rev-vdW-DF2": 1.0, "optB88-vdW": 0.78, "HSE06-D3(BJ)": 0.77, "ωB97M-V": 0.84, "spread": "0.23 eV (24%)"}, "reaction_energy_with_the_by_product_in_the_gas_eV": {"r²SCAN+rVV10": 0.5, "rev-vdW-DF2": 0.52, "optB88-vdW": 0.36, "HSE06-D3(BJ)": 0.28, "ωB97M-V": 0.24, "spread": "0.28 eV (56%)"}, "desorption_barrier_of_the_by_product_eV": {"r²SCAN+rVV10": 0.2, "rev-vdW-DF2": 0.19, "optB88-vdW": 0.25, "HSE06-D3(BJ)": 0.24, "ωB97M-V": 0.24, "spread": "0.06 eV (30%)"}, "vibrations": "calculated", "log10_prefactor_per_second_at_250_C": 13.7}, "log10_rate_of_the_fastest_reaction_per_site_per_second": {"r²SCAN+rVV10": [-11.2, -8.9, -7.3], "rev-vdW-DF2": [-11.7, -9.3, -7.7], "optB88-vdW": [-9.1, -7.2, -5.9], "HSE06-D3(BJ)": [-9.0, -7.1, -5.8], "ωB97M-V": [-9.8, -7.7, -6.3], "spread": [2.7, 2.2, 1.9]}}, "SiO₂": {"cell": "1.45 nm², 101 atoms before the gas, 1×1 k-points and 540 eV", "whole_molecule": {"held_by": "2 hydrogen bonds between its O and the face's H", "shortest_distances_Å": {"its O to the face's H": 1.9}, "bader_charge_of_the_bound_molecule_e": 0.0, "binding_energy_eV": {"r²SCAN+rVV10": -0.76, "rev-vdW-DF2": -0.64, "optB88-vdW": -0.95, "HSE06-D3(BJ)": -0.89, "ωB97M-V": -0.78, "spread": "0.31 eV (41%)"}, "vibrations": "calculated", "desorption": {"log10_prefactor_per_second_at_250_C": 17.6, "log10_rate_constant_per_second": {"r²SCAN+rVV10": [9.9, 11.4, 12.3], "rev-vdW-DF2": [11.3, 12.5, "at once"], "optB88-vdW": [7.5, 9.5, 10.8], "HSE06-D3(BJ)": [8.3, 10.1, 11.3], "ωB97M-V": [9.6, 11.1, 12.2], "spread": [3.8, 3.0, null]}}}, "fastest_reaction_by_r²SCAN+rVV10_at_250_C": {"equation": "Mo(CO)₆ → Mo(CO)₅* + CO", "sort": "loss of its CO to the gas", "lengths_at_its_top_Å": {"Mo–C, parting": 3.02, "Mo–O, forming": 2.88}, "barrier_eV": {"r²SCAN+rVV10": 1.13, "rev-vdW-DF2": 1.16, "optB88-vdW": 1.09, "HSE06-D3(BJ)": 1.14, "ωB97M-V": 0.99, "spread": "0.17 eV (15%)"}, "top_eV": {"r²SCAN+rVV10": 0.37, "rev-vdW-DF2": 0.52, "optB88-vdW": 0.14, "HSE06-D3(BJ)": 0.25, "ωB97M-V": 0.22, "spread": "0.38 eV (103%)"}, "reaction_energy_with_the_by_product_in_the_gas_eV": {"r²SCAN+rVV10": 0.25, "rev-vdW-DF2": 0.41, "optB88-vdW": 0.06, "HSE06-D3(BJ)": 0.16, "ωB97M-V": 0.05, "spread": "0.36 eV (144%)"}, "desorption_barrier_of_the_by_product_eV": {"r²SCAN+rVV10": 0.11, "rev-vdW-DF2": 0.09, "optB88-vdW": 0.14, "HSE06-D3(BJ)": 0.12, "ωB97M-V": 0.11, "spread": "0.05 eV (45%)"}, "vibrations": "calculated", "log10_prefactor_per_second_at_250_C": 13.3}, "log10_rate_of_the_fastest_reaction_per_site_per_second": {"r²SCAN+rVV10": [-5.7, -4.7, -4.0], "rev-vdW-DF2": [-7.4, -6.1, -5.2], "optB88-vdW": [-2.9, -2.5, -2.1], "HSE06-D3(BJ)": [-4.2, -3.5, -3.0], "ωB97M-V": [-3.8, -3.2, -2.7], "spread": [4.5, 3.6, 3.1]}}}, "co_reactant_on_what_the_precursor_leaves_at_250_C": {"SiO₂": {"the_fragment": "It's the product of Mo(CO)₆ → Mo(CO)₅* + CO. The fragment is taken as given. By r²SCAN+rVV10 at 250 °C and 10 Pa it forms at 10^-4.7 s⁻¹ for each site. An atom that is called the face's may be the fragment's.", "cell": "1.45 nm², 112 atoms before the gas, 1×1 k-points and 540 eV", "doubts": ["Some of these results are doubtful; see the notes after them."], "whole_molecule": {"held_by": "no bond or hydrogen bond, going by distances", "shortest_distances_Å": {"its H to the face's Si": 3.43}, "bader_charge_of_the_bound_molecule_e": 0.0, "binding_energy_eV": {"r²SCAN+rVV10": -0.07, "rev-vdW-DF2": -0.12, "optB88-vdW": -0.1, "HSE06-D3(BJ)": -0.1, "ωB97M-V": -0.05, "spread": "0.07 eV"}, "vibrations": "calculated", "desorption": {"log10_prefactor_per_second_at_250_C": 11.3, "log10_rate_constant_per_second": {"r²SCAN+rVV10": [11.5, 11.5, 11.5], "rev-vdW-DF2": [10.9, 11.0, 11.0], "optB88-vdW": [11.2, 11.2, 11.2], "HSE06-D3(BJ)": [11.1, 11.2, 11.2], "ωB97M-V": [11.7, 11.7, 11.6], "spread": [0.8, 0.7, 0.6]}}}, "fastest_reaction_by_r²SCAN+rVV10_at_250_C": {"equation": "Mo(CO)₅* + H₂ → Mo(CO)₅(H₂), which leaves the face", "sort": "displacement of the whole fragment from the face", "lengths_at_its_top_Å": {"Mo–O, parting": 3.05, "Mo–H, forming": 2.65}, "barrier_eV": {"r²SCAN+rVV10": 0.42, "rev-vdW-DF2": 0.44, "optB88-vdW": 0.45, "HSE06-D3(BJ)": 0.39, "ωB97M-V": 0.41, "spread": "0.06 eV (14%)"}, "top_eV": {"r²SCAN+rVV10": 0.35, "rev-vdW-DF2": 0.31, "optB88-vdW": 0.36, "HSE06-D3(BJ)": 0.29, "ωB97M-V": 0.36, "spread": "0.07 eV (20%)"}, "reaction_energy_with_the_by_product_in_the_gas_eV": {"r²SCAN+rVV10": 0.83, "rev-vdW-DF2": 0.69, "optB88-vdW": 1.06, "HSE06-D3(BJ)": 0.88, "ωB97M-V": 0.79, "spread": "0.37 eV (45%)"}, "desorption_barrier_of_the_by_product_eV": {"r²SCAN+rVV10": 0.82, "rev-vdW-DF2": 0.72, "optB88-vdW": 0.97, "HSE06-D3(BJ)": 0.97, "ωB97M-V": 0.81, "spread": "0.25 eV (30%)"}, "vibrations": "calculated", "log10_prefactor_per_second_at_250_C": 10.7}, "log10_rate_of_the_fastest_reaction_per_site_per_second": {"r²SCAN+rVV10": [0.0, 1.2, 1.9], "rev-vdW-DF2": [0.7, 1.6, 2.2], "optB88-vdW": [-2.5, -0.1, 1.4], "HSE06-D3(BJ)": [-0.3, 1.5, 2.3], "ωB97M-V": [0.1, 1.2, 1.9], "spread": [3.2, 1.7, 0.9]}, "other_reactions": [{"equation": "Mo(CO)₅* + H₂ → Mo(CO)₄(H₂)* + CO", "doubts": ["Some of these results are doubtful; see the notes after them."], "r²SCAN+rVV10": {"top_eV": 1.08, "reaction_energy_with_the_by_product_in_the_gas_eV": 0.98}, "notes_on_the_results": {"doubts": ["Its saddle is DFT's version of a proposed path's top, and wasn't joined to the reactants and the product, so a higher one may lie on the way."]}}], "notes_on_the_results": {"doubts": ["D3's coefficients for Mo switch near these structures, by a step of about 0.08 eV for each such atom, so HSE06-D3(BJ)'s values are less sure."]}}}, "comparison": {"about": "These are calculated steps on ideal slabs, and no forecast of whether or where a film grows, even where the methods agree. A rule that we built on such steps called 22 of 50 published cases of selective deposition rightly (44%), where always saying “no selectivity” gets 25. What follows comes from the same states as the rates above. The precursor's uptake is how often an empty site gains it for at least a second. Where the bound molecule stays that long, every collision is assumed to count, less any that a calculated saddle before that state turns back. Otherwise it's the collisions times the chance of its likeliest reaction that leaves its central atom there. It has a range where a product can fall back or carry that atom off, or where the whole molecule, if it ignored its neighbours, would fill most sites but leaves within a second, as the further step that uses that state up takes a second or no time. Where r²SCAN+rVV10 has a by-product leave within that second, its calculated exit is the further step, and gives no range.", "log10_of_the_precursor's_uptake_on_H-terminated SiGe_over_that_on_SiO₂": {"r²SCAN+rVV10": [-5.5, -4.2, -3.3], "rev-vdW-DF2": [-4.3, -3.2, -2.5], "optB88-vdW": [-6.2, -4.7, -3.8], "HSE06-D3(BJ)": [-4.7, -3.6, -2.8], "ωB97M-V": [-6.0, -4.6, -3.6], "spread": [1.9, 1.5, 1.3]}, "at_250_C": "By r²SCAN+rVV10, on H-terminated SiGe the precursor is taken up by reacting (Mo(CO)₆ → Mo(CO)₅* + CO), at about 10^-9 s⁻¹. On H-terminated SiGe every H is taken to stay, but some may leave as H₂ at this temperature, and the uptake at the freed atoms, which is left out, could be far faster and so overturn any lead of the other face's. On SiO₂ the precursor is taken up by reacting (Mo(CO)₆ → Mo(CO)₅* + CO), at about 10^-5 s⁻¹. Its calculated uptake is at least tenfold faster on SiO₂ by all 5 methods. It's under 10^-4 s⁻¹ on both by r²SCAN+rVV10 and rev-vdW-DF2."}, "run_times": {"about": "Measured hours of all the calculations that this pair draws on, most of which other records share. A card is a GPU.", "programs": ["dft", "dft", "PET-MAD-S 1.6.0", "dft-python", "simple-dftd3 1.7"], "r²SCAN+rVV10": {"core_hours": 233.72}, "rev-vdW-DF2": {"core_hours": 8.12}, "optB88-vdW": {"core_hours": 8.23}, "HSE06-D3(BJ)": {"core_hours": 27.52, "card_hours": 0.04}, "ωB97M-V": {"core_hours": 119.57, "card_hours": 0.08}, "searches, and other runs": {"core_hours": 103.38, "card_hours": 0.11}}}